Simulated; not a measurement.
{"formula": "Ba7Pd2In2", "space_group": "Cmmm", "property": "Bader charges", "method": {"name": "r²SCAN, with Bader's analysis of the density", "program": "our DFT code", "known_error": "In our tests on over 100 crystals, our DFT code's and VASP's mean charges of an element differed by 0.01 e in the median, and by about 0.3 e at most, in perchlorates, where our DFT code's match a calculation with all the electrons."}, "notes": ["Sites are numbered by element in the order of the structure's list, and are given only where an element's atoms differ by 0.05 e or more.", "A Bader charge is not an oxidation state: in a salt it's usually smaller, and in an alloy it also counts how the atoms share the space.", "Our own script averages the atoms' charges, and gives any maximum of the density on a bond between two like atoms of a non-metal or metalloid to those atoms.", "Electrons between the atoms, as in an electride, count as an atom's unless the density has a maximum there."], "structure": {"cell": {"a": 9.105, "b": 12.792, "c": 8.003}, "sites": [["Ba", "2a", 0, 0, 0], ["Ba", "4l", 0, 0.5, 0.2511], ["Ba", "8m", 0.25, 0.25, 0.2594], ["Pd", "4i", 0, 0.2951, 0], ["In", "4h", 0.1593, 0, 0.5]], "relaxed_in": "r²SCAN", "starting_structure": "a calculated one from the Alexandria database"}, "values": {"mean_charges_e": {"Ba": 0.96, "Pd": -1.78, "In": -1.58}, "charges_of_unlike_sites_e": {"Ba1": 1.1, "Ba2": 0.89, "Ba3": 0.96}, "mean_basin_volumes_Å3": {"Ba": 36.8, "Pd": 44.3, "In": 60.0}}, "ground_state": {"method": "r²SCAN", "program": "our DFT code", "energy_above_hull_meV_per_atom": 79, "magnetic_order": "none"}, "run_times": {"this_property": ["Our DFT code, r²SCAN single point with Bader charges (11 atoms, 192 k-points): 92 s on 4 vCPUs (Intel Xeon)."]}}